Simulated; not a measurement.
{"formula": "Mg3(BO3)2", "space_group": "Pnnm", "property": "relaxed structure and ground state", "method": {"name": "PBE+D3", "program": "dft", "in_general": "The crystal is relaxed with density functional theory in a plane-wave PAW code, using PBE+D3, with spin. That is PBE, a GGA functional, with the D3(BJ) correction for dispersion forces. DFT starts from a learned potential's guess (PET-MAD or PET-OMat) where that lies near the starting structure, and from the starting structure too where the guess goes far. A few collinear magnetic orders are tried wherever a moment survives, and the relaxation keeps the starting symmetry unless such an order lowers it. All this is at 0 K, for perfectly ordered crystals, without zero-point energy, spin–orbit coupling or a Hubbard U."}, "values": {"volume_Å3_per_atom": 9.34, "density_g_per_cm3": 3.08, "formation_energy_eV_per_atom": -2.71, "band_gap_eV": 5.38, "least_direct_gap_eV": 5.69, "magnetic_order": "none"}, "structure": {"cell": {"a": 4.511, "b": 5.402, "c": 8.433}, "sites": [["Mg", "2a", 0, 0, 0], ["Mg", "4f", 0, 0.5, 0.187], ["B", "4g", 0.4535, 0.2565, 0], ["O", "4g", 0.2507, 0.678, 0], ["O", "8h", 0.2022, 0.7045, 0.3605]], "relaxed_in": "PBE+D3", "starting_structure": "a measured one from the Crystallography Open Database", "before_relaxation": {"space_group": "Pnnm", "cell": {"a": 4.497, "b": 5.398, "c": 8.416}, "sites": [["Mg", "2a", 0, 0, 0], ["Mg", "4f", 0, 0.5, 0.1872], ["B", "4g", 0.4547, 0.2546, 0], ["O", "4g", 0.2502, 0.6778, 0], ["O", "8h", 0.2029, 0.7045, 0.3613]]}}, "measured": ["Measured at an unlisted temperature: a = 4.497 Å, b = 5.398 Å and c = 8.416 Å (Zeitschrift für Kristallographie 166, 129, 1984; COD 9011448). The relaxed volume is 0.6% larger. In the measured cell, the relaxed fractional coordinates put every atom within 0.02 Å of its measured place."], "notes_on_the_results": {"notes": ["Relaxed Mg₃(BO₃)₂: space group Pnnm, 22 atoms in the primitive cell, 9.34 Å³ per atom, 3.08 g/cm³", "Neighbours: Mg1 has 6 O (2 at 2.07 and 4 at 2.10 Å) [MgO₆ octahedron, angles 68 to 112°]. Mg2 has 6 O (2 at 2.05, 2 at 2.12 and 2 at 2.17 Å) [MgO₆ octahedron, angles 82 to 105°]. B has 3 O (1 at 1.38 and 2 at 1.40 Å). O1 has 1 B at 1.38 Å and 3 Mg (1 at 2.07 and 2 at 2.17 Å). O2 has 1 B at 1.40 Å and 3 Mg (1 at 2.05, 1 at 2.10 and 1 at 2.12 Å). The shortest Mg–Mg distance is 3.13 Å.", "Formation energy: −2.710 eV per atom, from hcp Mg (space group P6_3/mmc), α-rhombohedral B (space group R-3m) and O₂ molecules.", "Magnetism: no moments survive from a start with parallel spins.", "Band gap (PBE+D3): 5.38 eV, indirect, from a point near k = (0.43, 0, 0) to Γ. The least direct gap is 5.69 eV, at Γ. Here k is in the reciprocal axes of the conventional cell."]}, "run_times": {"this_calculation": ["The learned potential PET-MAD, first guess at the structure, which DFT may not use (22 atoms): 10 s on 4 vCPUs (Intel Xeon).", "PBE+D3 single point, 2 runs (22 atoms): 10 s (48 k-points, spin-polarised) and 10 s (180 k-points) on 4 vCPUs (AMD EPYC).", "PBE+D3 relaxation (22 atoms, 48 k-points, 5 steps): 12 s on 4 vCPUs (AMD EPYC).", "PBE+D3 single point with band energies (22 atoms, 48 k-points, bands at 86 k-points): 7 s on 16 vCPUs (Intel Xeon).", "PBE+D3 single point with band energies (22 atoms, 48 k-points, bands at 16 k-points): 5 s on 4 vCPUs (AMD EPYC).", "s-dftd3, D3 dispersion energies at several volumes (22 atoms): 1 s on 4 vCPUs (AMD EPYC).", "Together these used 5.1 vCPU-minutes."]}}